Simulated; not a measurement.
{"material": "amorphous Y₀.₉Hf₀.₁O₁.₁₃N₀.₂₈ on GaN", "family": "amorphous insulators on GaN and silicon carbide", "design": {"channel": "GaN", "host": "Y", "guest": "Hf", "share": 0.1, "nitrogen": 0.2}, "what": "one periodic stack of amorphous Y₀.₉Hf₀.₁O₁.₁₃N₀.₂₈ and GaN(0001), with two interfaces", "formula": "Ga120Hf4Y40H18N134O56", "method": "Quenched from the melt with the learned potential PET-MAD, and partly relaxed in r²SCAN with the channel's inner planes held. The barriers use this stack's line-up, HSE06 edges for the channel, and dielectric-dependent PBE0 edges for the vibrating glass. The channel is two mirrored halves, whose backs are capped with hydrogen and face each other across a gap.", "check_against_measurements": {"summary": "Barriers for holes were compared with 18 photoemission values from three groups, mostly of simple oxides on GaN. A change of insulator within one group's values was 0.63 eV off, against 1.03 eV for predicting no change, but among the metal oxides alone it was hardly better than predicting no change. Barriers for electrons failed the same check (1.6 eV off, no better than no change), and oxynitrides, the interface's own dipole and the other properties are unchecked.", "properties": {"barrier for holes": {"bar": "missed, with an error in a change of 0.63 eV, where 0.5 was allowed and predicting no change gives 1.03", "least_change_taken_as_resolved": "0.65 eV"}}, "failed": {"barrier for electrons": "an error in a change of 1.63 eV, against a bar of 0.50 and 1.60 for predicting no change"}}, "known_limit": "Against 12 measured cases on GaN and SiC, ten of this method's conduction edges were within about 0.8 eV, as often high as low. MgO's was about 3 eV too low, and that of an oxide of Al and Ti 1.5 eV too high. So a change in the barrier for electrons between insulators was no better than predicting none.", "caveats": ["By our own rule, a cell is partly crystallised if its cations' strongest Bragg peak is over half a perfect crystal's. Glassy ones have 0.15 to 0.4 of it, and some lie between.", "The hybrid's gaps of these glasses can miss those of real films by about 2 eV either way. Silica's is 9.9 eV against a measured 8.9 (Afanas'ev and Stesmans, 2000), and MgO's barriers on GaN are 2.3 eV for holes and 0.1 for electrons, against a measured 1.2 and 2.8 (Supardan and colleagues, 2019)."], "quench_ps": 13.8, "partly_crystallised": false, "strongest_bragg_peak_of_the_cations": 0.294, "barriers_ev": {"electrons": 1.084, "holes": -0.291}, "r2scan_gap_at_one_k_point_ev": 1.244, "largest_force_left_ev_angstrom": 0.475, "structure_from_learned_potential": {"lattice_angstrom": [[9.567, 5.524, 0.0], [-9.567, 5.524, 0.0], [0.0, 0.0, 48.438]], "sites_fractional": [["Ga", 0.9985, 0.5017, 0.572], ["Ga", 0.1478, 0.828, 0.5783], ["Ga", 0.0085, 0.0107, 0.5812], ["Ga", 0.1764, 0.3406, 0.5812], ["Ga", 0.3313, 0.6716, 0.5794], ["Ga", 0.341, 0.1693, 0.5836], ["Ga", 0.504, 0.5038, 0.5792], ["Ga", 0.672, 0.834, 0.5806], ["Ga", 0.4953, 0.9973, 0.5842], ["Ga", 0.6718, 0.3376, 0.5796], ["Ga", 0.8527, 0.6713, 0.5763], ["Ga", 0.8306, 0.1661, 0.5727], ["N", 0.1645, 0.6696, 0.5648], ["N", 0.3279, 0.9933, 0.5688], ["N", 0.1764, 0.1756, 0.5669], ["N", 0.3366, 0.5075, 0.566], ["N", 0.5037, 0.8365, 0.5679], ["N", 0.5033, 0.3346, 0.5664], ["N", 0.6778, 0.6697, 0.567], ["N", 0.8367, 0.0031, 0.566], ["N", 0.6613, 0.1633, 0.567], ["N", 0.8348, 0.5008, 0.563], ["N", 0.0, 0.8464, 0.5629], ["N", 0.0022, 0.3342, 0.5671], ["Ga", 0.1686, 0.6691, 0.5244], ["Ga", 0.333, 0.0002, 0.5272], ["Ga", 0.1688, 0.1675, 0.5268], ["Ga", 0.3339, 0.5008, 0.5259], ["Ga", 0.5011, 0.8347, 0.5268], ["Ga", 0.499, 0.3329, 0.5264], ["Ga", 0.6676, 0.6669, 0.526], ["Ga", 0.8343, 0.9979, 0.5253], ["Ga", 0.6633, 0.1656, 0.5256], ["Ga", 0.8315, 0.4998, 0.5235], ["Ga", 0.0004, 0.8356, 0.5241], ["Ga", 0.0023, 0.3331, 0.5244], ["N", 0.0, 0.5, 0.5124], ["N", 0.1667, 0.8333, 0.5124], ["N", 0.0, 0.0, 0.5124], ["N", 0.1667, 0.3333, 0.5124], ["N", 0.3333, 0.6667, 0.5124], ["N", 0.3333, 0.1667, 0.5124], ["N", 0.5, 0.5, 0.5124], ["N", 0.6667, 0.8333, 0.5124], ["N", 0.5, 0.0, 0.5124], ["N", 0.6667, 0.3333, 0.5124], ["N", 0.8333, 0.6667, 0.5124], ["N", 0.8333, 0.1667, 0.5124], ["Ga", 0.0, 0.5, 0.472], ["Ga", 0.1667, 0.8333, 0.472], ["Ga", 0.0, 0.0, 0.472], ["Ga", 0.1667, 0.3333, 0.472], ["Ga", 0.3333, 0.6667, 0.472], ["Ga", 0.3333, 0.1667, 0.472], ["Ga", 0.5, 0.5, 0.472], ["Ga", 0.6667, 0.8333, 0.472], ["Ga", 0.5, 0.0, 0.472], ["Ga", 0.6667, 0.3333, 0.472], ["Ga", 0.8333, 0.6667, 0.472], ["Ga", 0.8333, 0.1667, 0.472], ["N", 0.1667, 0.6667, 0.4588], ["N", 0.3333, 1.0, 0.4588], ["N", 0.1667, 0.1667, 0.4588], ["N", 0.3333, 0.5, 0.4588], ["N", 0.5, 0.8333, 0.4588], ["N", 0.5, 0.3333, 0.4588], ["N", 0.6667, 0.6667, 0.4588], ["N", 0.8333, 1.0, 0.4588], ["N", 0.6667, 0.1667, 0.4588], ["N", 0.8333, 0.5, 0.4588], ["N", 0.0, 0.8333, 0.4588], ["N", 1.0, 0.3333, 0.4588], ["Ga", 0.1667, 0.6667, 0.4184], ["Ga", 0.3333, 1.0, 0.4184], ["Ga", 0.1667, 0.1667, 0.4184], ["Ga", 0.3333, 0.5, 0.4184], ["Ga", 0.5, 0.8333, 0.4184], ["Ga", 0.5, 0.3333, 0.4184], ["Ga", 0.6667, 0.6667, 0.4184], ["Ga", 0.8333, 1.0, 0.4184], ["Ga", 0.6667, 0.1667, 0.4184], ["Ga", 0.8333, 0.5, 0.4184], ["Ga", 0.0, 0.8333, 0.4184], ["Ga", 1.0, 0.3333, 0.4184], ["N", 0.0, 0.5, 0.4052], ["N", 0.1667, 0.8333, 0.4052], ["N", 0.0, 0.0, 0.4052], ["N", 0.1667, 0.3333, 0.4052], ["N", 0.3333, 0.6667, 0.4052], ["N", 0.3333, 0.1667, 0.4052], ["N", 0.5, 0.5, 0.4052], ["N", 0.6667, 0.8333, 0.4052], ["N", 0.5, 0.0, 0.4052], ["N", 0.6667, 0.3333, 0.4052], ["N", 0.8333, 0.6667, 0.4052], ["N", 0.8333, 0.1667, 0.4052], ["Ga", 0.0, 0.5, 0.3648], ["Ga", 0.1667, 0.8333, 0.3648], ["Ga", 0.0, 0.0, 0.3648], ["Ga", 0.1667, 0.3333, 0.3648], ["Ga", 0.3333, 0.6667, 0.3648], ["Ga", 0.3333, 0.1667, 0.3648], ["Ga", 0.5, 0.5, 0.3648], ["Ga", 0.6667, 0.8333, 0.3648], ["Ga", 0.5, 0.0, 0.3648], ["Ga", 0.6667, 0.3333, 0.3648], ["Ga", 0.8333, 0.6667, 0.3648], ["Ga", 0.8333, 0.1667, 0.3648], ["N", 0.1667, 0.6667, 0.3516], ["N", 0.3333, 1.0, 0.3516], ["N", 0.1667, 0.1667, 0.3516], ["N", 0.3333, 0.5, 0.3516], ["N", 0.5, 0.8333, 0.3516], ["N", 0.5, 0.3333, 0.3516], ["N", 0.6667, 0.6667, 0.3516], ["N", 0.8333, 1.0, 0.3516], ["N", 0.6667, 0.1667, 0.3516], ["N", 0.8333, 0.5, 0.3516], ["N", 0.0, 0.8333, 0.3516], ["N", 1.0, 0.3333, 0.3516], ["H", 0.3333, 1.0, 0.3305], ["H", 0.1667, 0.1667, 0.3305], ["H", 0.3333, 0.5, 0.3305], ["H", 0.5, 0.8333, 0.3305], ["H", 0.6667, 0.6667, 0.3305], ["H", 0.6667, 0.1667, 0.3305], ["H", 0.8333, 0.5, 0.3305], ["H", 0.0, 0.8333, 0.3305], ["H", 1.0, 0.3333, 0.3305], ["Ga", 0.9982, 0.5005, 0.0008], ["Ga", 0.1906, 0.8461, 0.0036], ["Ga", 0.9846, 0.9753, 0.9974], ["Ga", 0.1642, 0.3362, 0.9983], ["Ga", 0.3287, 0.6615, 0.0081], ["Ga", 0.3232, 0.1754, 0.0001], ["Ga", 0.5065, 0.5048, 0.9964], ["Ga", 0.6559, 0.8433, 0.9987], ["Ga", 0.4745, 0.9885, 0.9989], ["Ga", 0.6567, 0.3158, 0.9986], ["Ga", 0.8311, 0.6554, 0.0007], ["Ga", 0.846, 0.167, 0.9959], ["N", 0.1655, 0.6661, 0.0156], ["N", 0.3366, 0.0204, 0.0167], ["N", 0.1499, 0.1607, 0.012], ["N", 0.3373, 0.4978, 0.0126], ["N", 0.4907, 0.8331, 0.0143], ["N", 0.4994, 0.337, 0.0117], ["N", 0.6689, 0.6744, 0.0109], ["N", 0.8297, 0.9957, 0.0125], ["N", 0.6614, 0.1502, 0.0105], ["N", 0.8237, 0.4859, 0.0132], ["N", 0.0049, 0.8217, 0.0131], ["N", 0.001, 0.3365, 0.0133], ["Ga", 0.1646, 0.6661, 0.0555], ["Ga", 0.3349, 0.0034, 0.0555], ["Ga", 0.1636, 0.1651, 0.0527], ["Ga", 0.3339, 0.4969, 0.054], ["Ga", 0.5014, 0.8356, 0.0548], ["Ga", 0.5003, 0.3337, 0.0527], ["Ga", 0.6667, 0.668, 0.0525], ["Ga", 0.8337, 0.0005, 0.0527], ["Ga", 0.6669, 0.1643, 0.052], ["Ga", 0.8317, 0.4975, 0.0536], ["Ga", 0.0004, 0.8326, 0.0535], ["Ga", 0.9998, 0.3328, 0.0532], ["N", 0.0, 0.5, 0.0668], ["N", 0.1667, 0.8333, 0.0668], ["N", 0.0, 0.0, 0.0668], ["N", 0.1667, 0.3333, 0.0668], ["N", 0.3333, 0.6667, 0.0668], ["N", 0.3333, 0.1667, 0.0668], ["N", 0.5, 0.5, 0.0668], ["N", 0.6667, 0.8333, 0.0668], ["N", 0.5, 0.0, 0.0668], ["N", 0.6667, 0.3333, 0.0668], ["N", 0.8333, 0.6667, 0.0668], ["N", 0.8333, 0.1667, 0.0668], ["Ga", 0.0, 0.5, 0.1072], ["Ga", 0.1667, 0.8333, 0.1072], ["Ga", 0.0, 0.0, 0.1072], ["Ga", 0.1667, 0.3333, 0.1072], ["Ga", 0.3333, 0.6667, 0.1072], ["Ga", 0.3333, 0.1667, 0.1072], ["Ga", 0.5, 0.5, 0.1072], ["Ga", 0.6667, 0.8333, 0.1072], ["Ga", 0.5, 0.0, 0.1072], ["Ga", 0.6667, 0.3333, 0.1072], ["Ga", 0.8333, 0.6667, 0.1072], ["Ga", 0.8333, 0.1667, 0.1072], ["N", 0.1667, 0.6667, 0.1205], ["N", 0.3333, 1.0, 0.1205], ["N", 0.1667, 0.1667, 0.1205], ["N", 0.3333, 0.5, 0.1205], ["N", 0.5, 0.8333, 0.1205], ["N", 0.5, 0.3333, 0.1205], ["N", 0.6667, 0.6667, 0.1205], ["N", 0.8333, 1.0, 0.1205], ["N", 0.6667, 0.1667, 0.1205], ["N", 0.8333, 0.5, 0.1205], ["N", 0.0, 0.8333, 0.1205], ["N", 1.0, 0.3333, 0.1205], ["Ga", 0.1667, 0.6667, 0.1609], ["Ga", 0.3333, 1.0, 0.1609], ["Ga", 0.1667, 0.1667, 0.1609], ["Ga", 0.3333, 0.5, 0.1609], ["Ga", 0.5, 0.8333, 0.1609], ["Ga", 0.5, 0.3333, 0.1609], ["Ga", 0.6667, 0.6667, 0.1609], ["Ga", 0.8333, 1.0, 0.1609], ["Ga", 0.6667, 0.1667, 0.1609], ["Ga", 0.8333, 0.5, 0.1609], ["Ga", 0.0, 0.8333, 0.1609], ["Ga", 1.0, 0.3333, 0.1609], ["N", 0.0, 0.5, 0.1741], ["N", 0.1667, 0.8333, 0.1741], ["N", 0.0, 0.0, 0.1741], ["N", 0.1667, 0.3333, 0.1741], ["N", 0.3333, 0.6667, 0.1741], ["N", 0.3333, 0.1667, 0.1741], ["N", 0.5, 0.5, 0.1741], ["N", 0.6667, 0.8333, 0.1741], ["N", 0.5, 0.0, 0.1741], ["N", 0.6667, 0.3333, 0.1741], ["N", 0.8333, 0.6667, 0.1741], ["N", 0.8333, 0.1667, 0.1741], ["Ga", 0.0, 0.5, 0.2145], ["Ga", 0.1667, 0.8333, 0.2145], ["Ga", 0.0, 0.0, 0.2145], ["Ga", 0.1667, 0.3333, 0.2145], ["Ga", 0.3333, 0.6667, 0.2145], ["Ga", 0.3333, 0.1667, 0.2145], ["Ga", 0.5, 0.5, 0.2145], ["Ga", 0.6667, 0.8333, 0.2145], ["Ga", 0.5, 0.0, 0.2145], ["Ga", 0.6667, 0.3333, 0.2145], ["Ga", 0.8333, 0.6667, 0.2145], ["Ga", 0.8333, 0.1667, 0.2145], ["N", 0.1667, 0.6667, 0.2277], ["N", 0.3333, 1.0, 0.2277], ["N", 0.1667, 0.1667, 0.2277], ["N", 0.3333, 0.5, 0.2277], ["N", 0.5, 0.8333, 0.2277], ["N", 0.5, 0.3333, 0.2277], ["N", 0.6667, 0.6667, 0.2277], ["N", 0.8333, 1.0, 0.2277], ["N", 0.6667, 0.1667, 0.2277], ["N", 0.8333, 0.5, 0.2277], ["N", 0.0, 0.8333, 0.2277], ["N", 1.0, 0.3333, 0.2277], ["H", 0.3333, 1.0, 0.2487], ["H", 0.1667, 0.1667, 0.2487], ["H", 0.3333, 0.5, 0.2487], ["H", 0.5, 0.8333, 0.2487], ["H", 0.6667, 0.6667, 0.2487], ["H", 0.6667, 0.1667, 0.2487], ["H", 0.8333, 0.5, 0.2487], ["H", 0.0, 0.8333, 0.2487], ["H", 1.0, 0.3333, 0.2487], ["O", 0.4361, 0.4413, 0.6727], ["O", 0.3056, 0.5751, 0.9181], ["O", 0.2886, 0.6748, 0.616], ["N", 0.8034, 0.6253, 0.7681], ["O", 0.4958, 0.0064, 0.9174], ["Y", 0.6293, 0.9409, 0.6505], ["O", 0.8614, 0.3937, 0.8187], ["Y", 0.6655, 0.1765, 0.7032], ["O", 0.6687, 0.9723, 0.8058], ["O", 0.612, 0.8505, 0.9606], ["O", 0.8298, 0.8782, 0.6778], ["O", 0.4201, 0.8694, 0.7411], ["O", 0.9532, 0.9781, 0.784], ["Y", 0.2953, 0.5168, 0.7644], ["O", 0.1872, 0.3596, 0.6189], ["O", 0.2982, 0.8839, 0.851], ["Y", 0.8804, 0.2957, 0.8667], ["Y", 0.1218, 0.6715, 0.6405], ["Y", 0.0598, 0.7574, 0.951], ["O", 0.545, 0.2419, 0.6736], ["O", 0.2621, 0.1204, 0.6766], ["O", 0.5111, 0.7504, 0.8652], ["N", 0.1609, 0.7373, 0.9149], ["Y", 0.8774, 0.9614, 0.8253], ["O", 0.4541, 0.0473, 0.798], ["Y", 0.1885, 0.1835, 0.6396], ["O", 0.3793, 0.3771, 0.7472], ["Y", 0.374, 0.7911, 0.9331], ["Y", 0.5315, 0.2431, 0.873], ["O", 0.3975, 0.4454, 0.8794], ["Y", 0.624, 0.6262, 0.8691], ["O", 0.5021, 0.0006, 0.6227], ["O", 0.3022, 0.4753, 0.8248], ["N", 0.5721, 0.3872, 0.7914], ["O", 0.7258, 0.6444, 0.9082], ["N", 0.6425, 0.144, 0.8522], ["Y", 0.8421, 0.5404, 0.7258], ["Y", 0.1288, 0.9345, 0.7027], ["O", 0.0622, 0.2107, 0.7104], ["O", 0.2269, 0.5863, 0.7287], ["O", 0.6168, 0.436, 0.8495], ["Y", 0.3574, 0.5513, 0.6427], ["N", 0.9767, 0.1811, 0.8439], ["Hf", 0.9613, 0.8206, 0.7621], ["Y", 0.7087, 0.1448, 0.9369], ["N", 0.8208, 0.3369, 0.9107], ["O", 0.736, 0.0334, 0.7315], ["O", 0.1149, 0.2719, 0.9076], ["O", 0.2037, 0.6123, 0.7894], ["Y", 0.082, 0.413, 0.8153], ["O", 0.1006, 0.3279, 0.7733], ["O", 0.5017, 0.9909, 0.6807], ["Y", 0.6298, 0.6532, 0.6855], ["Y", 0.1454, 0.8598, 0.8817], ["Y", 0.3493, 0.7726, 0.6953], ["O", 0.7301, 0.3791, 0.6145], ["O", 0.4989, 0.3042, 0.9145], ["Y", 0.7119, 0.4469, 0.9314], ["Y", 0.1444, 0.1719, 0.8706], ["O", 0.7977, 0.1156, 0.6761], ["O", 0.0594, 0.9564, 0.8494], ["Hf", 0.5894, 0.5224, 0.7602], ["N", 0.96, 0.9151, 0.9593], ["N", 0.3056, 0.8875, 0.9685], ["N", 0.3704, 0.1761, 0.622], ["O", 0.627, 0.2642, 0.9608], ["O", 0.0815, 0.4839, 0.8593], ["O", 0.5339, 0.6682, 0.7661], ["O", 0.2936, 0.1943, 0.9622], ["O", 0.9623, 0.9472, 0.7297], ["Y", 0.5862, 0.3997, 0.64], ["O", 0.1184, 0.8464, 0.7864], ["Y", 0.3666, 0.4165, 0.9278], ["Y", 0.6838, 0.1865, 0.8092], ["O", 0.7534, 0.6043, 0.6586], ["Y", 0.7736, 0.5398, 0.8145], ["Y", 0.3733, 0.0962, 0.9358], ["O", 0.9931, 0.711, 0.6079], ["Y", 0.1197, 0.1579, 0.7583], ["N", 0.4965, 0.7366, 0.6712], ["Hf", 0.8745, 0.0397, 0.7044], ["Y", 0.407, 0.3579, 0.8231], ["Y", 0.0777, 0.4139, 0.7036], ["Y", 0.296, 0.5651, 0.8709], ["O", 0.1774, 0.5523, 0.6692], ["O", 0.7674, 0.7238, 0.834], ["N", 0.0428, 0.7421, 0.7306], ["Y", 0.4192, 0.2913, 0.7051], ["O", 0.6998, 0.8449, 0.6181], ["Y", 0.4308, 0.1793, 0.7665], ["N", 0.2198, 0.8535, 0.6667], ["O", 0.8247, 0.6216, 0.9621], ["O", 0.5051, 0.5189, 0.6165], ["Y", 0.2367, 0.9947, 0.8198], ["Hf", 0.3918, 0.0525, 0.6535], ["Y", 0.0722, 0.1369, 0.9444], ["O", 0.1938, 0.0469, 0.9069], ["O", 0.3375, 0.1798, 0.8506], ["Y", 0.598, 0.8916, 0.7632], ["O", 0.581, 0.2659, 0.7328], ["N", 0.023, 0.0078, 0.619], ["Y", 0.7355, 0.7524, 0.9463], ["N", 0.901, 0.1876, 0.9582], ["O", 0.6396, 0.5317, 0.7196], ["O", 0.2662, 0.1761, 0.7938], ["O", 0.0316, 0.5489, 0.9642], ["O", 0.2628, 0.0903, 0.7341], ["Y", 0.055, 0.4255, 0.9322], ["Y", 0.8642, 0.8114, 0.636], ["Y", 0.2115, 0.7546, 0.7595], ["O", 0.5359, 0.531, 0.9582], ["O", 0.1926, 0.371, 0.9605], ["O", 0.8733, 0.3798, 0.7091], ["Y", 0.5051, 0.916, 0.8426]]}, "structure_after_r2scan": {"lattice_angstrom": [[9.567, 5.524, 0.0], [-9.567, 5.524, 0.0], [0.0, 0.0, 48.438]], "sites_fractional": [["Ga", 0.9993, 0.5025, 0.5733], ["Ga", 0.1493, 0.8271, 0.5785], ["Ga", 0.0107, 0.0101, 0.5815], ["Ga", 0.1776, 0.3394, 0.5816], ["Ga", 0.3326, 0.6704, 0.5792], ["Ga", 0.3428, 0.1682, 0.5839], ["Ga", 0.5056, 0.503, 0.5792], ["Ga", 0.6735, 0.834, 0.5805], ["Ga", 0.4967, 0.9961, 0.5841], ["Ga", 0.6729, 0.3358, 0.5795], ["Ga", 0.8531, 0.6705, 0.5761], ["Ga", 0.8326, 0.1664, 0.5732], ["N", 0.1656, 0.6689, 0.5647], ["N", 0.3294, 0.9925, 0.5687], ["N", 0.178, 0.1752, 0.567], ["N", 0.3377, 0.5062, 0.5661], ["N", 0.5051, 0.8354, 0.5677], ["N", 0.505, 0.3342, 0.5664], ["N", 0.6788, 0.6695, 0.5668], ["N", 0.8385, 0.0034, 0.5661], ["N", 0.6628, 0.1622, 0.5668], ["N", 0.8355, 0.5, 0.5632], ["N", 0.0012, 0.845, 0.563], ["N", 0.0039, 0.3352, 0.5673], ["Ga", 0.1684, 0.6688, 0.5246], ["Ga", 0.333, 1.0, 0.5274], ["Ga", 0.1691, 0.1676, 0.5271], ["Ga", 0.3339, 0.5006, 0.5261], ["Ga", 0.5011, 0.8347, 0.5269], ["Ga", 0.4992, 0.3327, 0.5265], ["Ga", 0.6679, 0.6668, 0.5261], ["Ga", 0.8346, 0.9981, 0.5256], ["Ga", 0.6634, 0.1654, 0.5257], ["Ga", 0.8318, 0.4997, 0.5238], ["Ga", 0.0007, 0.8356, 0.5242], ["Ga", 0.0025, 0.3335, 0.5249], ["N", 0.0, 0.5, 0.5124], ["N", 0.1667, 0.8333, 0.5124], ["N", 0.0, 0.0, 0.5124], ["N", 0.1667, 0.3333, 0.5124], ["N", 0.3333, 0.6667, 0.5124], ["N", 0.3333, 0.1667, 0.5124], ["N", 0.5, 0.5, 0.5124], ["N", 0.6667, 0.8333, 0.5124], ["N", 0.5, 0.0, 0.5124], ["N", 0.6667, 0.3333, 0.5124], ["N", 0.8333, 0.6667, 0.5124], ["N", 0.8333, 0.1667, 0.5124], ["Ga", 0.0, 0.5, 0.472], ["Ga", 0.1667, 0.8333, 0.472], ["Ga", 0.0, 0.0, 0.472], ["Ga", 0.1667, 0.3333, 0.472], ["Ga", 0.3333, 0.6667, 0.472], ["Ga", 0.3333, 0.1667, 0.472], ["Ga", 0.5, 0.5, 0.472], ["Ga", 0.6667, 0.8333, 0.472], ["Ga", 0.5, 0.0, 0.472], ["Ga", 0.6667, 0.3333, 0.472], ["Ga", 0.8333, 0.6667, 0.472], ["Ga", 0.8333, 0.1667, 0.472], ["N", 0.1667, 0.6667, 0.4588], ["N", 0.3333, 1.0, 0.4588], ["N", 0.1667, 0.1667, 0.4588], ["N", 0.3333, 0.5, 0.4588], ["N", 0.5, 0.8333, 0.4588], ["N", 0.5, 0.3333, 0.4588], ["N", 0.6667, 0.6667, 0.4588], ["N", 0.8333, 1.0, 0.4588], ["N", 0.6667, 0.1667, 0.4588], ["N", 0.8333, 0.5, 0.4588], ["N", 0.0, 0.8333, 0.4588], ["N", 1.0, 0.3333, 0.4588], ["Ga", 0.1667, 0.6667, 0.4184], ["Ga", 0.3333, 1.0, 0.4184], ["Ga", 0.1667, 0.1667, 0.4184], ["Ga", 0.3333, 0.5, 0.4184], ["Ga", 0.5, 0.8333, 0.4184], ["Ga", 0.5, 0.3333, 0.4184], ["Ga", 0.6667, 0.6667, 0.4184], ["Ga", 0.8333, 1.0, 0.4184], ["Ga", 0.6667, 0.1667, 0.4184], ["Ga", 0.8333, 0.5, 0.4184], ["Ga", 0.0, 0.8333, 0.4184], ["Ga", 1.0, 0.3333, 0.4184], ["N", 0.0, 0.5, 0.4052], ["N", 0.1667, 0.8333, 0.4052], ["N", 0.0, 0.0, 0.4052], ["N", 0.1667, 0.3333, 0.4052], ["N", 0.3333, 0.6667, 0.4052], ["N", 0.3333, 0.1667, 0.4052], ["N", 0.5, 0.5, 0.4052], ["N", 0.6667, 0.8333, 0.4052], ["N", 0.5, 0.0, 0.4052], ["N", 0.6667, 0.3333, 0.4052], ["N", 0.8333, 0.6667, 0.4052], ["N", 0.8333, 0.1667, 0.4052], ["Ga", 0.0, 0.5, 0.3648], ["Ga", 0.1667, 0.8333, 0.3648], ["Ga", 0.0, 0.0, 0.3648], ["Ga", 0.1667, 0.3333, 0.3648], ["Ga", 0.3333, 0.6667, 0.3648], ["Ga", 0.3333, 0.1667, 0.3648], ["Ga", 0.5, 0.5, 0.3648], ["Ga", 0.6667, 0.8333, 0.3648], ["Ga", 0.5, 0.0, 0.3648], ["Ga", 0.6667, 0.3333, 0.3648], ["Ga", 0.8333, 0.6667, 0.3648], ["Ga", 0.8333, 0.1667, 0.3648], ["N", 0.1667, 0.6667, 0.3516], ["N", 0.3333, 1.0, 0.3516], ["N", 0.1667, 0.1667, 0.3516], ["N", 0.3333, 0.5, 0.3516], ["N", 0.5, 0.8333, 0.3516], ["N", 0.5, 0.3333, 0.3516], ["N", 0.6667, 0.6667, 0.3516], ["N", 0.8333, 1.0, 0.3516], ["N", 0.6667, 0.1667, 0.3516], ["N", 0.8333, 0.5, 0.3516], ["N", 0.0, 0.8333, 0.3516], ["N", 1.0, 0.3333, 0.3516], ["H", 0.3333, 1.0, 0.3305], ["H", 0.1667, 0.1667, 0.3305], ["H", 0.3333, 0.5, 0.3305], ["H", 0.5, 0.8333, 0.3305], ["H", 0.6667, 0.6667, 0.3305], ["H", 0.6667, 0.1667, 0.3305], ["H", 0.8333, 0.5, 0.3305], ["H", 0.0, 0.8333, 0.3305], ["H", 1.0, 0.3333, 0.3305], ["Ga", 0.9967, 0.5005, 0.0015], ["Ga", 0.1904, 0.8365, 0.0064], ["Ga", 0.9875, 0.9806, 0.9967], ["Ga", 0.1647, 0.3357, 0.9969], ["Ga", 0.3267, 0.6816, 0.0013], ["Ga", 0.3213, 0.1693, 0.9991], ["Ga", 0.5004, 0.505, 0.9968], ["Ga", 0.6546, 0.8405, 0.0001], ["Ga", 0.48, 0.9833, 0.0009], ["Ga", 0.6556, 0.3188, 1.0], ["Ga", 0.8269, 0.6537, 0.0013], ["Ga", 0.8447, 0.1647, 0.9958], ["N", 0.1583, 0.6579, 0.0177], ["N", 0.3368, 0.0178, 0.0161], ["N", 0.1524, 0.1628, 0.0118], ["N", 0.3329, 0.5076, 0.0099], ["N", 0.4961, 0.8322, 0.0167], ["N", 0.4939, 0.3357, 0.0117], ["N", 0.6667, 0.6718, 0.0115], ["N", 0.8307, 0.995, 0.0125], ["N", 0.6625, 0.1523, 0.011], ["N", 0.8227, 0.487, 0.0139], ["N", 0.0053, 0.8226, 0.012], ["N", 0.0006, 0.3348, 0.0125], ["Ga", 0.1658, 0.6643, 0.0561], ["Ga", 0.3355, 0.0041, 0.0552], ["Ga", 0.1639, 0.1659, 0.0523], ["Ga", 0.3332, 0.5006, 0.052], ["Ga", 0.5, 0.8332, 0.0554], ["Ga", 0.4989, 0.3334, 0.0526], ["Ga", 0.6658, 0.6676, 0.0528], ["Ga", 0.8335, 0.0003, 0.0526], ["Ga", 0.6669, 0.1638, 0.0522], ["Ga", 0.8323, 0.4979, 0.0538], ["Ga", 0.0003, 0.8326, 0.0531], ["Ga", 0.0003, 0.333, 0.0527], ["N", 0.0, 0.5, 0.0668], ["N", 0.1667, 0.8333, 0.0668], ["N", 0.0, 0.0, 0.0668], ["N", 0.1667, 0.3333, 0.0668], ["N", 0.3333, 0.6667, 0.0668], ["N", 0.3333, 0.1667, 0.0668], ["N", 0.5, 0.5, 0.0668], ["N", 0.6667, 0.8333, 0.0668], ["N", 0.5, 0.0, 0.0668], ["N", 0.6667, 0.3333, 0.0668], ["N", 0.8333, 0.6667, 0.0668], ["N", 0.8333, 0.1667, 0.0668], ["Ga", 0.0, 0.5, 0.1072], ["Ga", 0.1667, 0.8333, 0.1072], ["Ga", 0.0, 0.0, 0.1072], ["Ga", 0.1667, 0.3333, 0.1072], ["Ga", 0.3333, 0.6667, 0.1072], ["Ga", 0.3333, 0.1667, 0.1072], ["Ga", 0.5, 0.5, 0.1072], ["Ga", 0.6667, 0.8333, 0.1072], ["Ga", 0.5, 0.0, 0.1072], ["Ga", 0.6667, 0.3333, 0.1072], ["Ga", 0.8333, 0.6667, 0.1072], ["Ga", 0.8333, 0.1667, 0.1072], ["N", 0.1667, 0.6667, 0.1205], ["N", 0.3333, 1.0, 0.1205], ["N", 0.1667, 0.1667, 0.1205], ["N", 0.3333, 0.5, 0.1205], ["N", 0.5, 0.8333, 0.1205], ["N", 0.5, 0.3333, 0.1205], ["N", 0.6667, 0.6667, 0.1205], ["N", 0.8333, 1.0, 0.1205], ["N", 0.6667, 0.1667, 0.1205], ["N", 0.8333, 0.5, 0.1205], ["N", 0.0, 0.8333, 0.1205], ["N", 1.0, 0.3333, 0.1205], ["Ga", 0.1667, 0.6667, 0.1609], ["Ga", 0.3333, 1.0, 0.1609], ["Ga", 0.1667, 0.1667, 0.1609], ["Ga", 0.3333, 0.5, 0.1609], ["Ga", 0.5, 0.8333, 0.1609], ["Ga", 0.5, 0.3333, 0.1609], ["Ga", 0.6667, 0.6667, 0.1609], ["Ga", 0.8333, 1.0, 0.1609], ["Ga", 0.6667, 0.1667, 0.1609], ["Ga", 0.8333, 0.5, 0.1609], ["Ga", 0.0, 0.8333, 0.1609], ["Ga", 1.0, 0.3333, 0.1609], ["N", 0.0, 0.5, 0.1741], ["N", 0.1667, 0.8333, 0.1741], ["N", 0.0, 0.0, 0.1741], ["N", 0.1667, 0.3333, 0.1741], ["N", 0.3333, 0.6667, 0.1741], ["N", 0.3333, 0.1667, 0.1741], ["N", 0.5, 0.5, 0.1741], ["N", 0.6667, 0.8333, 0.1741], ["N", 0.5, 0.0, 0.1741], ["N", 0.6667, 0.3333, 0.1741], ["N", 0.8333, 0.6667, 0.1741], ["N", 0.8333, 0.1667, 0.1741], ["Ga", 0.0, 0.5, 0.2145], ["Ga", 0.1667, 0.8333, 0.2145], ["Ga", 0.0, 0.0, 0.2145], ["Ga", 0.1667, 0.3333, 0.2145], ["Ga", 0.3333, 0.6667, 0.2145], ["Ga", 0.3333, 0.1667, 0.2145], ["Ga", 0.5, 0.5, 0.2145], ["Ga", 0.6667, 0.8333, 0.2145], ["Ga", 0.5, 0.0, 0.2145], ["Ga", 0.6667, 0.3333, 0.2145], ["Ga", 0.8333, 0.6667, 0.2145], ["Ga", 0.8333, 0.1667, 0.2145], ["N", 0.1667, 0.6667, 0.2277], ["N", 0.3333, 1.0, 0.2277], ["N", 0.1667, 0.1667, 0.2277], ["N", 0.3333, 0.5, 0.2277], ["N", 0.5, 0.8333, 0.2277], ["N", 0.5, 0.3333, 0.2277], ["N", 0.6667, 0.6667, 0.2277], ["N", 0.8333, 1.0, 0.2277], ["N", 0.6667, 0.1667, 0.2277], ["N", 0.8333, 0.5, 0.2277], ["N", 0.0, 0.8333, 0.2277], ["N", 1.0, 0.3333, 0.2277], ["H", 0.3333, 1.0, 0.2487], ["H", 0.1667, 0.1667, 0.2487], ["H", 0.3333, 0.5, 0.2487], ["H", 0.5, 0.8333, 0.2487], ["H", 0.6667, 0.6667, 0.2487], ["H", 0.6667, 0.1667, 0.2487], ["H", 0.8333, 0.5, 0.2487], ["H", 0.0, 0.8333, 0.2487], ["H", 1.0, 0.3333, 0.2487], ["O", 0.4362, 0.4336, 0.6719], ["O", 0.2739, 0.5688, 0.9195], ["O", 0.2897, 0.6697, 0.6156], ["N", 0.7972, 0.6244, 0.7677], ["O", 0.4933, 0.007, 0.9212], ["Y", 0.6313, 0.9366, 0.6507], ["O", 0.8514, 0.3998, 0.8134], ["Y", 0.6674, 0.1711, 0.7029], ["O", 0.6532, 0.95, 0.8061], ["O", 0.6002, 0.837, 0.9624], ["O", 0.8307, 0.8714, 0.6776], ["O", 0.414, 0.8624, 0.741], ["O", 0.9535, 0.9761, 0.7831], ["Y", 0.2896, 0.5112, 0.76], ["O", 0.1886, 0.3541, 0.6193], ["O", 0.2708, 0.8872, 0.8534], ["Y", 0.8797, 0.2934, 0.8719], ["Y", 0.1238, 0.6675, 0.6402], ["Y", 0.0489, 0.7627, 0.9545], ["O", 0.5484, 0.2371, 0.6735], ["O", 0.2656, 0.1132, 0.6766], ["O", 0.4766, 0.737, 0.8615], ["N", 0.1882, 0.8297, 0.9197], ["Y", 0.8574, 0.9524, 0.8227], ["O", 0.4546, 0.0422, 0.8012], ["Y", 0.19, 0.1788, 0.6403], ["O", 0.3762, 0.3753, 0.7441], ["Y", 0.3694, 0.7913, 0.9344], ["Y", 0.5241, 0.2537, 0.8712], ["O", 0.399, 0.463, 0.8839], ["Y", 0.6098, 0.6323, 0.8684], ["O", 0.5032, 0.9956, 0.6224], ["O", 0.2309, 0.3959, 0.838], ["N", 0.5576, 0.3928, 0.7899], ["O", 0.7161, 0.654, 0.9075], ["N", 0.6314, 0.1409, 0.8549], ["Y", 0.8406, 0.5293, 0.7274], ["Y", 0.1326, 0.929, 0.7034], ["O", 0.0627, 0.2073, 0.71], ["O", 0.2124, 0.5798, 0.7269], ["O", 0.596, 0.4424, 0.8477], ["Y", 0.3605, 0.5473, 0.6426], ["N", 0.9252, 0.1763, 0.8373], ["Hf", 0.96, 0.8162, 0.7619], ["Y", 0.6962, 0.1557, 0.9387], ["N", 0.8152, 0.3498, 0.9133], ["O", 0.7351, 0.0251, 0.7308], ["O", 0.0455, 0.2612, 0.9006], ["O", 0.2225, 0.6102, 0.7902], ["Y", 0.064, 0.4099, 0.8151], ["O", 0.1101, 0.3269, 0.7747], ["O", 0.5028, 0.9853, 0.6805], ["Y", 0.6322, 0.6465, 0.6847], ["Y", 0.1091, 0.8694, 0.8813], ["Y", 0.3491, 0.7673, 0.6951], ["O", 0.7307, 0.3696, 0.6145], ["O", 0.4863, 0.298, 0.9138], ["Y", 0.6967, 0.4496, 0.9321], ["Y", 0.1238, 0.1901, 0.8645], ["O", 0.8016, 0.1121, 0.6759], ["O", 0.0462, 0.9709, 0.8468], ["Hf", 0.5843, 0.522, 0.7579], ["N", 0.9538, 0.9171, 0.9589], ["N", 0.3177, 0.8315, 0.9765], ["N", 0.3724, 0.1735, 0.6222], ["O", 0.6355, 0.2834, 0.9627], ["O", 0.0596, 0.4904, 0.8589], ["O", 0.5267, 0.6649, 0.7634], ["O", 0.2759, 0.1516, 0.9616], ["O", 0.9672, 0.9461, 0.7294], ["Y", 0.5867, 0.393, 0.6399], ["O", 0.1112, 0.8354, 0.7872], ["Y", 0.3667, 0.4227, 0.9283], ["Y", 0.7083, 0.1737, 0.8138], ["O", 0.753, 0.5995, 0.6569], ["Y", 0.758, 0.5362, 0.8131], ["Y", 0.3385, 0.0747, 0.9281], ["O", 0.9951, 0.7065, 0.6076], ["Y", 0.1233, 0.1549, 0.7573], ["N", 0.4984, 0.7313, 0.6713], ["Hf", 0.8761, 0.0337, 0.7042], ["Y", 0.3902, 0.3535, 0.8209], ["Y", 0.0722, 0.4053, 0.7007], ["Y", 0.2704, 0.5537, 0.8727], ["O", 0.1797, 0.548, 0.6677], ["O", 0.7599, 0.7233, 0.8342], ["N", 0.0399, 0.7354, 0.7312], ["Y", 0.4224, 0.2844, 0.7051], ["O", 0.7028, 0.8439, 0.6178], ["Y", 0.4398, 0.1754, 0.768], ["N", 0.2227, 0.8477, 0.6666], ["O", 0.8175, 0.624, 0.9625], ["O", 0.5088, 0.5159, 0.6163], ["Y", 0.222, 0.9938, 0.8196], ["Hf", 0.3934, 0.0474, 0.6538], ["Y", 0.0547, 0.1265, 0.9392], ["O", 0.1625, 0.0727, 0.9021], ["O", 0.3281, 0.1833, 0.8492], ["Y", 0.5932, 0.8871, 0.7628], ["O", 0.5853, 0.2597, 0.7332], ["N", 0.028, 0.004, 0.6191], ["Y", 0.7294, 0.7547, 0.9467], ["N", 0.8913, 0.1841, 0.9577], ["O", 0.6425, 0.522, 0.7179], ["O", 0.2663, 0.1713, 0.7922], ["O", 0.0318, 0.5545, 0.9648], ["O", 0.2694, 0.0853, 0.7347], ["Y", 0.0333, 0.4072, 0.9351], ["Y", 0.866, 0.8085, 0.636], ["Y", 0.2098, 0.7494, 0.7606], ["O", 0.5311, 0.5258, 0.9583], ["O", 0.1838, 0.3444, 0.9579], ["O", 0.8717, 0.3744, 0.7079], ["Y", 0.4765, 0.9156, 0.8419]]}, "definitions": "The barrier for holes is the channel's valence edge less the insulator's, and that for electrons is the insulator's conduction edge less the channel's. By our own rule, the glass's valence edge passes over one filled level for every 20 anions, which in oxides usually puts it 0.2 to 0.7 eV under the highest, and with nitrogen can put it further. Its conduction edge passes over up to as many empty levels that are spread over fewer than ten atoms.", "run_times": ["r²SCAN and HSE06 on the channel's crystal (4 atoms): 11 s on 16 vCPUs (Intel Xeon).", "melt, quench and vibrations of the glass with PET-MAD, 6 runs (99 atoms): 1,020 to 1,263 s each on 4 vCPUs (Intel Xeon).", "r²SCAN relaxation of the glass in the DFT code, 6 runs (99 atoms): 107 to 675 s each on 16 vCPUs (AMD EPYC, Intel Xeon).", "levels of the glass in the DFT code, once with HSE06 and twice with dielectric-dependent PBE0, 6 runs (99 atoms): 338 to 445 s each on 16 vCPUs (AMD EPYC, Intel Xeon).", "melt and quench of the insulator on the channel with PET-MAD, 10 runs (282 atoms): 803 to 6,969 s each on 16 vCPUs (AMD EPYC, Intel Xeon).", "r²SCAN relaxation of the stack in the DFT code, 10 runs (372 atoms): 495 to 2,104 s each on 16 vCPUs (AMD EPYC, Intel Xeon)."]}